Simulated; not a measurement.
{"formula": "TiCo4Al", "space_group": "F-43m", "property": "electric field gradients and quadrupole couplings", "method": {"name": "r²SCAN", "program": "dft", "known_error": "In our tests on 74 crystals, none a known magnet or with a U, 83 quadrupole couplings lay typically 10% from the measured ones, but small ones can be far off, and in four salts with nearly degenerate d orbitals Fe's Mössbauer splittings were mostly 1.6 to 3 times too large."}, "notes": ["The gradients are for atoms at rest. Vzz is the tensor's principal value of largest size. A coupling is the size of eQVzz/h, for the isotope's tabulated quadrupole moment Q (Stone, IAEA, INDC(NDS)-0833, 2021).", "The gradients are those of the magnetic state, whose order, uneven filling of the orbitals or slight distortion can give a site a gradient or an asymmetry that the structure's symmetry forbids. Where it makes a site's atoms differ, the largest is given. An NQR line leaves out the hyperfine field of that order, which would split it.", "The remaining notes are on the crystal's structure and ground state.", "r²SCAN puts the magnetic metals Cr, Fe and Co too low in energy beside many of their compounds, so one that has been made can seem unstable, most of all where that element is among its competing phases.", "r²SCAN can give a metal moments that are too large, or that the real one lacks, and can choose the wrong order."], "structure": {"cell": {"a": 6.645}, "sites": [["Ti", "4a", 0, 0, 0], ["Co", "16e", 0.6252, 0.6252, 0.6252], ["Al", "4c", 0.25, 0.25, 0.25]], "relaxed_in": "r²SCAN", "starting_structure": "a calculated one from the Alexandria database"}, "values": {"sites": {"Ti": {"Vzz_1e21_V_per_m2": 0.0}, "Co": {"Vzz_1e21_V_per_m2": -5.36, "asymmetry": 0.0, "Vzz_axis": "along ⟨111⟩", "isotope": "59Co", "quadrupole_coupling_size_MHz": 54.4, "highest_NQR_line_MHz": 11.7}, "Al": {"Vzz_1e21_V_per_m2": 0.0}}}, "ground_state": {"method": "r²SCAN", "program": "dft", "energy_above_hull_meV_per_atom": 161, "magnetic_order": "ferrimagnetic"}, "notes_on_the_results": {"notes": ["Among the atoms of Co, Vzz lies along 4 different directions.", "By Löwdin's projections, Co's d orbitals hold 7.80 electrons, and dxy + dx²−y² − (dxz + dyz)/2 − dz² is +0.02, with z along the axis of Vzz. These counts move charge from anions to cations, so they compare only between sites with like neighbours, and to about 0.03 electron. A positive imbalance makes Vzz more positive, but uneven p orbitals, which aren't counted, often outweigh it."]}, "run_times": {"this_property": ["r²SCAN single point with electric field gradients (6 atoms, 5,488 k-points, spin-polarised): 39 s on 16 vCPUs (AMD EPYC).", "r²SCAN single point with electric field gradients (6 atoms, 14×14×14 k-mesh, spin-polarised): 41 s on 4 vCPUs (AMD EPYC).", "r²SCAN single point (6 atoms, 12×12×12 k-mesh, spin-polarised): 70 s on 4 vCPUs (Intel Xeon).", "Together these used 18 vCPU-minutes."]}}